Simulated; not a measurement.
{"series": "Ti on Cd's site in different crystals", "what_changes": "the host, in order of its band gap", "about": "These values are gathered from the members' own records, and the series may have further members that aren't given here. A pair of members is compared in the methods that have both. The methods disagree on it if two put it in opposite orders, each by more than any stated margin, and it's otherwise too close to tell if one is within that margin. Signs are counted likewise. A percentage is null where the mean size is within the margin. Agreement between methods doesn't show that they're right.", "quantities": [{"quantity": "the donor level, at which it stops being positive, in eV below the conduction-band bottom", "methods_and_checks": ["Each member is one guest atom in a supercell at one k-point, corrected for the cell's size, and usually by a larger cell in r²SCAN, which in narrow gaps has four. With VASP its structures were searched for in PBEsol and relaxed in r²SCAN, with rVV10 where that is named. The hybrids HSE06 and DD-RSH-CAM, in our DFT code, start mainly from those and from each other's, and r²SCAN's levels are set against HSE06's band edges, so the three aren't independent. Spin–orbit coupling is left out. Where an element has several sites, members may be on different ones. A value that isn't settled is left out, and the members' own records have further doubts. On 104 measured levels r²SCAN was 14% of the gap off on average, which passed our mark. It missed on 3d metals on a site and in Ge. On 105 measured levels HSE06 was 13% of the gap off on average, which passed our mark. It missed on 3d metals on a site, on interstitials and in Ge. On 98 measured levels DD-RSH-CAM was 16% of the gap off on average, which passed our mark. It missed on 3d metals on a site, on interstitials, in Ge, on single acceptors, on interstitial hydrogen and on 3d metals. The tests of the method as it's run here weren't blind: the calculation, and our rules for which values count, were refined after results on those cases had been seen, though nothing was fitted to them. In earlier blind tests against measurement, all three passed our mark on hydrogen and missed it on single donors, and r²SCAN passed it on 3d metals and missed it on single acceptors. A level in the gap is never negative, so the tally of signs says nothing here."], "members": [{"member": "CdSe (P6_3mc)", "r²SCAN+rVV10": 0.08, "HSE06": 0.19, "DD-RSH-CAM": 0.6}, {"member": "CdTe (F-43m)", "r²SCAN+rVV10": 0.69, "HSE06": 0.87, "DD-RSH-CAM": 1.29}, {"member": "CdS (F-43m)", "r²SCAN": 0.11, "HSE06": 0.21, "DD-RSH-CAM": 0.55}, {"member": "CdS (P6_3mc)", "r²SCAN+rVV10": 0.24, "HSE06": 0.31, "DD-RSH-CAM": 0.66}, {"member": "Mg3CdTe4 (P-43m)", "r²SCAN+rVV10": 1.48, "HSE06": 1.68, "DD-RSH-CAM": 2.3}], "agreement": {"margin": 0.05, "all methods": {"on_each_member's_sign": {"agree": 5, "disagree": 0}, "on_each_pair's_order": {"agree": 9, "disagree": 0, "too_close_to_tell": 1}}, "DD-RSH-CAM against HSE06": {"on_each_member's_sign": {"agree": 5, "disagree": 0}, "on_each_pair's_order": {"agree": 9, "disagree": 0, "too_close_to_tell": 1}, "mean_difference": 0.428, "mean_absolute_difference_as_percent_of_the_mean_size": 65.6, "mean_absolute_difference_in_changes_between_members_as_percent_of_their_mean_size": 17.3}, "r²SCAN+rVV10 against HSE06": {"on_each_member's_sign": {"agree": 4, "disagree": 0}, "on_each_pair's_order": {"agree": 6, "disagree": 0}, "mean_difference": -0.14, "mean_absolute_difference_as_percent_of_the_mean_size": 18.4, "mean_absolute_difference_in_changes_between_members_as_percent_of_their_mean_size": 9.1}}}, {"quantity": "formation energy from the elements at 0 K, with the Fermi level in mid-gap, in eV", "methods_and_checks": ["The guest comes from its element at 0 K, and any atom that it replaces returns to its own, so no compound limits their chemical potentials. The Fermi level is in the middle of HSE06's gap, and each method has its own lowest charge there. The elements have r²SCAN's structures and magnetic orders in each method, but for weak moments and moves worth under 0.05 eV, and any change that r²SCAN found in a larger supercell is added in each. Unless it's noted otherwise, the r²SCAN and rev-vdW-DF2 values are VASP's, shifted by our DFT code's difference from it on single points in r²SCAN. The HSE06 value comes from the same code and supercells as its levels, with no dispersion forces. The rev-vdW-DF2 value comes from single points in VASP on r²SCAN's structures and spins, at each charge within 0.5 eV of the lowest in r²SCAN. HSE06's and rev-vdW-DF2's formation energies haven't been checked against measurements."], "members": [{"member": "CdSe (P6_3mc)", "note": "The charge in mid-gap is +1 in r²SCAN+rVV10, +1 in HSE06, +2 in rev-vdW-DF2. HSE06's value rests on elemental Ti, and a hybrid is poorly suited to a metal with partly filled d bands.", "r²SCAN+rVV10": -0.87, "HSE06": -1.19, "rev-vdW-DF2": -0.93}, {"member": "CdTe (F-43m)", "note": "The charge in mid-gap is +1 in r²SCAN+rVV10, 0 in HSE06, +1 in rev-vdW-DF2. HSE06's value rests on elemental Ti, and a hybrid is poorly suited to a metal with partly filled d bands.", "r²SCAN+rVV10": 0.13, "HSE06": -0.16, "rev-vdW-DF2": 0.34}, {"member": "CdS (F-43m)", "note": "The charge in mid-gap is +2 in r²SCAN, +1 in HSE06, +2 in rev-vdW-DF2. HSE06's value rests on elemental Ti, and a hybrid is poorly suited to a metal with partly filled d bands.", "r²SCAN": -1.56, "HSE06": -1.75, "rev-vdW-DF2": -1.5}, {"member": "CdS (P6_3mc)", "note": "The charge in mid-gap is +2 in r²SCAN+rVV10, +1 in HSE06, +2 in rev-vdW-DF2. HSE06's value rests on elemental Ti, and a hybrid is poorly suited to a metal with partly filled d bands.", "r²SCAN+rVV10": -1.35, "HSE06": -1.71, "rev-vdW-DF2": -1.35}, {"member": "Mg3CdTe4 (P-43m)", "note": "The charge in mid-gap is 0 in r²SCAN+rVV10, 0 in HSE06, +1 in rev-vdW-DF2. HSE06's value rests on elemental Ti, and a hybrid is poorly suited to a metal with partly filled d bands.", "r²SCAN+rVV10": 0.34, "HSE06": -0.1, "rev-vdW-DF2": 0.66}], "agreement": {"margin": 0.1, "all methods": {"on_each_member's_sign": {"agree": 3, "disagree": 1, "too_close_to_tell": 1}, "on_each_pair's_order": {"agree": 8, "disagree": 0, "too_close_to_tell": 2}}, "rev-vdW-DF2 against HSE06": {"on_each_member's_sign": {"agree": 3, "disagree": 1, "too_close_to_tell": 1}, "on_each_pair's_order": {"agree": 8, "disagree": 0, "too_close_to_tell": 2}, "mean_difference": 0.426, "mean_absolute_difference_as_percent_of_the_mean_size": 43.4, "mean_absolute_difference_in_changes_between_members_as_percent_of_their_mean_size": 26.0}, "r²SCAN+rVV10 against HSE06": {"on_each_member's_sign": {"agree": 2, "disagree": 1, "too_close_to_tell": 1}, "on_each_pair's_order": {"agree": 5, "disagree": 0, "too_close_to_tell": 1}, "mean_difference": 0.352, "mean_absolute_difference_as_percent_of_the_mean_size": 44.6, "mean_absolute_difference_in_changes_between_members_as_percent_of_their_mean_size": 8.4}}}]}